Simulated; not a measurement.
{"film": "amorphous In–Zn oxide (In:Zn = 2:1)", "defect": "an oxygen vacancy", "method": "Plane-wave PAW DFT in VASP 6.6.1, with the potentials In_d, Ga_d_GW, Zn, O and H, at 450 eV, in a periodic amorphous cell of about 72 metal atoms, made self-consistent at the one k-point (¼, ¼, ¼). Each run begins with a rough one in PBEsol, which in a charged cell gives a BRMIX warning, as it starts from neutral atoms. Every run is a single point at a structure that r²SCAN relaxed in our DFT code, in a cell that a learned potential had quenched. A defect's structure is a minimum from a search about one site. It needn't be the lowest there, nor its charge the stable one. The cell has one defect for about 100 O, and a uniform background cancels any charge. Its O are matched to the perfect film's by the least movement, which also names any vacant site, and a distance from the defect is from the nearest of that site and its H. The O K edge is the absorption of X-rays by one O's 1s electron, in the dipole approximation, as the mean of three polarisations. The cell is made self-consistent, without spin, with a whole 1s electron or half of one taken from that O and from the cell, in the meta-GGA r²SCAN or LAK. With that density held, the empty levels are found at four special k-points. A line's energy is its level, plus the cost in total energy of the whole hole in the same functional, plus one constant for each method, which puts crystalline ZnO's highest peak at 537.6 eV, the median of seven published spectra, which span 1.1 eV. Lines are Gaussians, 1 eV wide at half height, and there are no vibrations or excitations of a second electron. Everything is for 528 to 548 eV. The edge is where the cross-section first reaches 0.25 Mb, the mean energy is weighted by it, and a peak is a maximum that stands out by 3% of the highest. An initial-state shift is the depth of r²SCAN's 1s level with no hole, less the mean in the perfect cell. For that, the levels of the half of the atoms that lie furthest from the defect are aligned with the perfect cell's. The O is the hydroxyl's, or at a vacancy the one within 4 Å whose level the vacancy changes most, up or down. It's compared with the O at the same site of the perfect film. A film's spectrum would be the mean over all its O. In, Ga and Zn count as bonded to O within 2.65, 2.35 and 2.5 Å, and to H within 2.45, 2.2 and 2.25, and H to O within 1.3.", "film's_making": "The film is modelled by 8 cubic, periodic and stoichiometric cells of 168 atoms, with no surface and no hydrogen of their own. A learned potential cooled each from a melt, at 30 K/ps from 1,900 to 700 K, at no pressure. Most compositions were cooled more slowly, but those like this one then tend to crystallise. r²SCAN relaxed the cells to zero pressure, though a cube keeps a shear stress of about 1 GPa, and aged them: it put a vacancy (neutral, and +2) or a proton at each O, or a hydride beside each metal atom, relaxed, undid that and relaxed again, and kept any form that was over 0.04 eV lower with no O–O or metal–metal bond. A wider search can still find lower ones. A sputtered or ALD film isn't made so, and its structure may differ.", "known_errors": "At three sites in r²SCAN with a whole hole, a 3×3×3 mesh in place of the four k-points changed the cross-section by 1% on average, and moved the edge and peaks by at most 0.1 eV, though a faint peak can come or go. No larger cell was tried, and no second code has repeated a spectrum.", "lab_check": "Six measured peaks of crystalline β-Ga₂O₃, In₂O₃ and Mg(OH)₂ were compared with our nearest ones. On the scale that we had fixed beforehand, from the highest peaks of ZnO and MgO, r²SCAN's with a whole hole were 1.0 eV off on average, or 30% of the peaks' spacing, which misses our bar of 15%. That matched different peaks of MgO, so after seeing the spectra we set the scale here on ZnO alone. On it the miss is 0.5 eV (15%) with a whole hole in either functional, which is no fresh test. Half a hole does as well on the oxides, but gives no separate first peak in the hydroxide. The heights weren't checked, and we found no measured spectrum of a film like these or of a defect.", "series": "O K edges: oxygen vacancies in amorphous In–Zn oxide (In:Zn = 2:1)", "cell": {"name": "cell 1, site 95", "atoms_with_no_defect": "In48 Zn24 O96", "side_Å": 13.05, "film's_density_g/cm³": 6.48}, "charge": "0", "metals_about_the_vacant_site_in_the_perfect_film": "In3", "atoms_within_4_Å_of_the_defect_or_described_below,_by_their_numbers_in_this_cell,_xyz_in_Å": "the vacant site: 0.00 0.00 0.00; In 25: -1.35 1.04 -0.14; In 41: 1.79 -0.03 0.10; O 77: 1.41 -2.26 0.10; In 18: -0.64 -2.76 -0.16; O 145: 1.72 0.52 2.24; O 106: -1.61 0.01 2.42; O 73: -0.33 -2.04 -2.11; O 163: -1.68 0.99 -2.27; O 99: 2.52 -0.37 -1.96; In 3: 0.13 -0.84 3.17; O 79: -2.56 -2.14 -0.13; O 91: -0.59 -2.72 2.02; O 97: -3.43 0.57 0.43; O 147: -1.59 3.19 -0.29; In 2: 1.90 -2.49 -2.00; In 24: -3.17 -1.28 1.65; In 6: -1.48 -0.91 -3.39; O 146: 1.48 3.54 0.50; O 131: 3.60 1.48 -0.19; In 31: 1.47 2.66 2.55; O 152: 3.83 -0.97 0.54", "about_this_form": ["In r²SCAN this form's highest filled level lies 0.3 to 0.7 eV under the conduction edge. "], "O": "atom 97", "is": "the most changed O within 4 Å", "neighbours_(and_how_many_O_each_metal_has)": "In at 2.17 Å (6 O), In at 2.20 Å (3 O), In at 2.23 Å (6 O), In at 2.34 Å (6 O)", "from_the_defect_Å": 3.5, "in_the_perfect_film": "In at 2.09 Å (4 O), In at 2.17 Å (6 O), In at 2.24 Å (6 O), In at 2.31 Å (6 O)", "moved_from_there_Å": 0.15, "initial-state_shift_in_r²SCAN_eV": -0.14, "of_which_the_change_from_the_perfect_film_eV": -0.27, "absorption_in_the_perfect_film": {"cross-section_in_Mb_at_every_0.5_eV_from_528_eV": {"r²SCAN, whole hole": "0.00 0.00 0.00 0.00 0.01 0.04 0.11 0.27 0.52 0.75 0.92 0.94 0.76 0.59 0.56 0.62 0.66 0.70 0.80 0.89 0.89 0.81 0.76 0.69 0.55 0.44 0.39 0.36 0.33 0.33 0.34 0.35 0.32 0.28 0.27 0.30 0.31 0.31 0.31 0.32 0.31", "r²SCAN, half a hole": "0.00 0.00 0.00 0.01 0.03 0.07 0.15 0.31 0.59 0.82 0.92 0.94 0.82 0.67 0.67 0.69 0.70 0.77 0.92 1.04 1.06 1.07 1.06 0.89 0.70 0.59 0.51 0.45 0.43 0.44 0.44 0.40 0.35 0.32 0.33 0.35 0.36 0.36 0.35 0.34 0.34", "LAK, whole hole": "0.00 0.00 0.00 0.00 0.01 0.05 0.12 0.29 0.51 0.71 0.86 0.89 0.74 0.61 0.60 0.63 0.64 0.69 0.77 0.85 0.84 0.75 0.70 0.65 0.53 0.44 0.39 0.36 0.33 0.33 0.34 0.35 0.32 0.28 0.27 0.30 0.31 0.31 0.31 0.31 0.30"}, "peaks_in_eV_(and_Mb)": {"r²SCAN, whole hole": "533.3 (0.96), 537.7 (0.90)", "r²SCAN, half a hole": "533.4 (0.95), 538.7 (1.08)", "LAK, whole hole": "533.3 (0.91), 537.7 (0.86)"}, "edge_eV": {"r²SCAN, whole hole": 531.45, "r²SCAN, half a hole": 531.35, "LAK, whole hole": 531.4}, "mean_energy_eV": {"r²SCAN, whole hole": 538.17, "r²SCAN, half a hole": 538.29, "LAK, whole hole": 538.16}}, "absorption_with_the_defect": {"cross-section_in_Mb_at_every_0.5_eV_from_528_eV": {"r²SCAN, whole hole": "0.00 0.00 0.00 0.01 0.03 0.12 0.26 0.34 0.42 0.61 0.79 0.77 0.64 0.64 0.73 0.78 0.85 0.90 0.88 0.81 0.80 0.82 0.78 0.61 0.48 0.41 0.37 0.33 0.32 0.32 0.32 0.28 0.25 0.25 0.26 0.27 0.27 0.28 0.30 0.30 0.31", "r²SCAN, half a hole": "0.00 0.00 0.01 0.03 0.11 0.25 0.33 0.38 0.47 0.61 0.79 0.83 0.69 0.69 0.77 0.85 0.92 1.01 1.00 1.00 1.08 1.14 1.01 0.78 0.63 0.55 0.47 0.43 0.42 0.42 0.37 0.31 0.29 0.30 0.30 0.30 0.31 0.33 0.33 0.33 0.34", "LAK, whole hole": "0.00 0.00 0.00 0.01 0.03 0.13 0.26 0.33 0.41 0.59 0.75 0.74 0.66 0.66 0.73 0.77 0.83 0.88 0.84 0.76 0.75 0.77 0.74 0.60 0.47 0.40 0.36 0.33 0.31 0.32 0.32 0.28 0.24 0.24 0.26 0.27 0.26 0.28 0.29 0.29 0.30"}, "peaks_in_eV_(and_Mb)": {"r²SCAN, whole hole": "533.2 (0.81), 536.6 (0.90), 538.6 (0.82)", "r²SCAN, half a hole": "533.3 (0.84), 538.4 (1.15)", "LAK, whole hole": "533.2 (0.77), 536.5 (0.88), 538.6 (0.77)"}, "edge_eV": {"r²SCAN, whole hole": 530.98, "r²SCAN, half a hole": 530.52, "LAK, whole hole": 530.97}, "mean_energy_eV": {"r²SCAN, whole hole": 537.95, "r²SCAN, half a hole": 538.02, "LAK, whole hole": 537.95}}, "change_from_the_perfect_film_eV": {"edge": {"r²SCAN, whole hole": -0.47, "r²SCAN, half a hole": -0.83, "LAK, whole hole": -0.43}, "mean energy": {"r²SCAN, whole hole": -0.22, "r²SCAN, half a hole": -0.27, "LAK, whole hole": -0.22}}, "run_times": ["r²SCAN ground state, with core levels and field gradients, in VASP, 2 runs (167 to 168 atoms): 677 to 691 s each on 16 vCPUs (AMD EPYC, Intel Xeon).", "r²SCAN single point with a core hole, and its absorption at that density, in VASP, 2 runs (167 to 168 atoms): 1,961 to 2,433 s each on 16 vCPUs (AMD EPYC, Intel Xeon).", "r²SCAN single point with half a core hole, and its absorption at that density, in VASP, 2 runs (167 to 168 atoms): 1,864 to 2,307 s each on 16 vCPUs (AMD EPYC, Intel Xeon).", "LAK single point with a core hole, and its absorption at that density, in VASP, 2 runs (167 to 168 atoms): 2,216 to 2,307 s each on 16 vCPUs (AMD EPYC, Intel Xeon).", "LAK ground state, with core levels and field gradients, in VASP, 2 runs (167 to 168 atoms): 467 to 855 s each on 16 vCPUs (AMD EPYC, Intel Xeon)."]}